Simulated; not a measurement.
{"formula": "KO2", "space_group": "I4/mmm", "property": "relaxed structure and ground state", "method": {"name": "BEEF-vdW", "program": "VASP 6.6.1", "in_general": "The crystal is relaxed with density functional theory in VASP, a plane-wave PAW code, using BEEF-vdW, a nonlocal van der Waals functional that was trained on molecules, solids and surfaces, with spin. DFT starts from a learned potential's guess (PET-MAD or PET-OMat) where that lies near the starting structure, and from the starting structure too where the guess goes far. A few collinear magnetic orders are tried wherever a moment survives, and the relaxation keeps the starting symmetry unless such an order lowers it. All this is at 0 K, for perfectly ordered crystals, without zero-point energy, spin–orbit coupling or a Hubbard U. VASP gives the energies, forces and stresses, and our own optimiser moves the atoms and the cell, with the stress corrected for the finite cutoff.", "caveats": ["The ground state's runs didn't search the filling of the open d or f shell, so a state of lower energy, perhaps with a gap, may have been missed."]}, "structure": {"cell": {"a": 4.018, "c": 6.934}, "sites": [["K", "2a", 0, 0, 0], ["O", "4e", 0, 0, 0.4025]], "relaxed_in": "BEEF-vdW", "starting_structure": "a measured one from the Crystallography Open Database", "before_relaxation": {"space_group": "I4/mmm", "cell": {"a": 4.033, "c": 6.699}, "sites": [["K", "2a", 0, 0, 0], ["O", "4e", 0, 0, 0.4045]]}}, "values": {"volume_Å3_per_atom": 18.66, "density_g_per_cm3": 2.11, "formation_energy_eV_per_atom": -0.936, "band_gap_eV": 0.0, "magnetic_order": "ferromagnetic", "net_spin_moment_μB_per_formula_unit": 1.0, "largest_atomic_spin_moment_μB": 0.33}, "measured": ["Measured at an unlisted temperature: a = 4.033 Å and c = 6.699 Å (Abrahams and Kalnajs, Acta Crystallographica 8, 503, 1955; COD 2310803). The relaxed volume is 2.7% larger. In the measured cell, the relaxed fractional coordinates put every atom within 0.02 Å of its measured place."], "notes_on_the_results": {"notes": ["Relaxed KO₂: space group I4/mmm, 3 atoms in the primitive cell, 18.66 Å³ per atom, 2.11 g/cm³", "Neighbours: K has 10 O (2 at 2.79 and 8 at 2.92 Å). O has 1 O at 1.35 Å and 5 K (1 at 2.79 and 4 at 2.92 Å).", "Formation energy: −0.936 eV per atom, from bcc K (space group Im-3m) and O₂ molecules.", "Magnetism: ferromagnetic, with a net moment of 1.00 μB per formula unit (μ₀M = 0.208 T). The moments within atomic spheres, whose radii are about 0.4 of each atom's shortest bond and so grow with it, are O 0.33 μB.", "This is the lowest state found from six collinear starts. On the structure relaxed from parallel spins, rougher runs with fewer k-points give the states these energies in meV per O, by the share of O–O pairs that are opposed: parallel, 0; half at 3.54 Å, half at 4.02 Å and half at 6.86 Å, +18.6; half at 3.54 Å, all at 4.02 Å and all at 6.86 Å, +35; all at 3.54 Å, none at 4.02 Å and none at 6.86 Å, +41. With each relaxed and with the full k-points, the best other state lies 5.6 meV per O higher. The list leaves out further states, from +64 up.", "Band gap (BEEF-vdW): none, so it is a metal. The density of states at the Fermi level, averaged over about 0.1 eV, is 0.99 per eV per atom. Its spin polarisation is 100%, in favour of the minority spin. It is a half-metal: the majority spin has a gap of 4.76 eV, with the Fermi level 0.85 eV above the gap's lower edge. But its O₂ or O₃ groups have unpaired electrons, which BEEF-vdW spreads into a band. The superoxides of K, Rb and Cs are really insulators (Kováčik et al., 2012, arXiv:1206.1423), and this crystal may well be one too."]}, "run_times": {"this_calculation": ["VASP, BEEF-vdW single point, 10 runs: from 12 s (3 atoms, 245 k-points, light settings) to 8.3 min (12 atoms, 128 k-points, spin-polarised, light settings) on 16 vCPUs, summing to 15 min.", "The learned potential PET-OMat, finite-difference Hessian to precondition DFT's relaxation, 4 runs: from 7 s (3 atoms) to 9 s (6 atoms) on 4 vCPUs (Intel Xeon), summing to 31 s.", "VASP, BEEF-vdW relaxation, 4 runs (spin-polarised): from 72 s (3 atoms, 432 k-points, 4 steps) to 17 min (6 atoms, 192 k-points, 9 steps) on 16 vCPUs, summing to 24 min.", "VASP, BEEF-vdW single point with band energies (3 atoms, 1,960 k-points, bands at 222 k-points, spin-polarised): 80 s on 16 vCPUs (Intel Xeon).", "Together these used 11 vCPU-hours."]}}